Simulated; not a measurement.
{"formula": "La3NiSi3", "space_group": "C2/m", "property": "relaxed structure and formation energy", "method": {"name": "r²SCAN", "program": "dft", "known_error": "On alloys and other crystals with few anions or none in our tests, it missed measured formation enthalpies by 0.05 eV per atom and volumes by 1.5% on average. Its competing phases and elements may have used any of our builds. Put on one zero, their energies agreed within 0.13 meV per atom in nine of ten, but about one magnetic run in fifty ended in another state."}, "notes": ["A learned potential took the relaxation's first steps, and DFT finished it. No distortion of lower symmetry was looked for, except any that an order of spins or orbitals brings, so the crystal may be unstable against one.", "The hull is built from a list of measured and predicted phases of these elements, in the same method. Most of those were relaxed by a learned potential and then loosely by DFT, which in a few left the potential's cell as it was.", "In our tests the cohesive energies of 22 transition metals missed by 0.4 eV per atom on average, and a compound carries its elements' errors in proportion.", "The states at the Fermi level are averaged over about 0.1 eV.", "A label such as La1 counts that element's sites, in the structure's order.", "The formation energy is relative to double hcp La, ferromagnetic fcc Ni and diamond Si.", "r²SCAN can give a metal moments that are too large, or that the real one lacks, and can choose the wrong order."], "structure": {"cell": {"a": 11.502, "b": 4.258, "c": 14.097, "beta": 110.45}, "sites": [["La", "4i", 0.0261, 0, 0.3905], ["La", "4i", 0.1093, 0, 0.9193], ["La", "4i", 0.2506, 0, 0.232], ["Ni", "4i", 0.2691, 0, 0.6105], ["Si", "4i", 0.3127, 0, 0.4585], ["Si", "4i", 0.4053, 0, 0.924], ["Si", "4i", 0.4461, 0, 0.7624]], "relaxed_in": "r²SCAN", "before_relaxation": {"source": "a calculated one from the Alexandria database", "space_group": "C2/m", "cell": {"a": 11.416, "b": 4.275, "c": 14.041, "beta": 110.04}, "sites": [["La", "4i", 0.0274, 0, 0.3904], ["La", "4i", 0.1075, 0, 0.9196], ["La", "4i", 0.2492, 0, 0.2302], ["Ni", "4i", 0.267, 0, 0.6111], ["Si", "4i", 0.3168, 0, 0.4575], ["Si", "4i", 0.4035, 0, 0.9248], ["Si", "4i", 0.4483, 0, 0.7636]]}}, "values": {"formation_energy_eV_per_atom": -0.757, "energy_above_hull_meV_per_atom": 44, "cohesive_energy_eV_per_atom": 5.11, "band_gap_eV": 0.0, "states_at_fermi_level_per_eV_per_atom": 0.43, "unenhanced_sommerfeld_coefficient_mJ_per_K2_per_mol_of_atoms": 1.02, "density_g_per_cm3": 5.75, "volume_Å3_per_atom": 23.1, "magnetic_order": "antiferromagnetic", "kind_of_order_is_decided_in_this_method": true, "net_moment_μB_per_formula_unit": 0.0, "dimensions_of_bonding": 3, "is_polar": false, "nearest_neighbours_Å": {"Ni–Si": 2.37, "Si–Si": 2.46, "La–Si": 3.02}, "neighbours": {"La1": "7 Si (1 at 3.09, 4 at 3.12 and 2 at 3.62 Å), 4 Ni (2 at 3.18, 1 at 3.37 and 1 at 3.39 Å) and 4 La (1 at 3.34, 2 at 3.82 and 1 at 3.96 Å)", "La2": "7 Si at 3.11 to 3.38 Å and 6 La (2 at 3.75, 2 at 3.88 and 2 at 3.94 Å)", "La3": "6 Si (1 at 3.02, 4 at 3.13 and 1 at 3.46 Å), 2 Ni at 3.14 Å and 6 La at 3.75 to 3.96 Å", "Ni": "4 Si (1 at 2.37, 1 at 2.38 and 2 at 2.39 Å) and 6 La at 3.14 to 3.39 Å", "Si1": "3 Ni (1 at 2.37 and 2 at 2.39 Å), 6 La (4 at 3.02 to 3.12 and 2 at 3.62 Å) and 2 Si at 3.03 Å", "Si2": "2 Si at 2.46 and 2.48 Å (114° apart) and 7 La at 3.11 to 3.38 Å", "Si3": "1 Ni at 2.38 Å, 1 Si at 2.48 Å (Ni–Si–Si 117°) and 7 La at 3.12 to 3.46 Å"}, "shortest_distances_of_other_pairs_Å": {"Ni–Ni": 3.67}, "lowest_mixture_of_other_formulas": [{"formula": "La4Si3", "space_group": "I-43d", "share_of_atoms": 0.4, "formation_energy_eV_per_atom": -0.762, "structure_is_by_analogy": true}, {"formula": "La2NiSi3", "space_group": "P6/mmm", "share_of_atoms": 0.343, "formation_energy_eV_per_atom": -0.876, "structure_is_by_analogy": true}, {"formula": "LaNiSi", "space_group": "P2_13", "share_of_atoms": 0.257, "formation_energy_eV_per_atom": -0.76, "structure_is_from": "Alexandria"}], "energy_above_that_mixture_meV_per_atom": 44}, "notes_on_the_results": {"notes": ["Another structure of this formula, one from the Materials Project in space group Imm2, lies 16 meV per atom below the crystal. That structure has a formation energy of −0.773 eV per atom and 23.6 Å³ per atom, and is listed with 7 atoms in its primitive cell. On its own mesh of k-points, that structure's gap is zero in r²SCAN.", "The relaxed crystal is itself among the listed phases, one built by analogy with a form of Er₃NiSi₃."]}, "run_times": {"relaxation_and_ground_state": ["The learned potential PET-OMat, first guess at the structure, which DFT may not use (14 atoms): 12 s on 4 vCPUs (AMD EPYC).", "r²SCAN single point, 2 runs (14 atoms): 32 s (120 k-points, light settings) and 35 s (36 k-points, spin-polarised) on 4 vCPUs (Intel Xeon).", "r²SCAN single point, 17 runs (spin-polarised): from 9 s (14 atoms, 120 k-points, light settings) to 1.8 min (28 atoms, 60 k-points, light settings) on 16 vCPUs, summing to 15 min.", "r²SCAN relaxation, 2 runs (spin-polarised, 5 steps): 20 s (14 atoms, 144 k-points) and 1.8 min (28 atoms, 72 k-points) on 16 vCPUs.", "r²SCAN single point with band energies (28 atoms, 144 k-points, bands at 208 k-points, spin-polarised): 2.0 min on 16 vCPUs (AMD EPYC).", "Together these used 5.2 vCPU-hours."]}}